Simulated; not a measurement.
{"formula": "Tl2Hg2NiCl8", "space_group": "C2/m", "property": "refractive index and optical absorption", "method": {"name": "r²SCAN+U+rVV10 by independent particles, moved to HSE06's gap, without excitons, local fields, phonons or spin–orbit coupling", "program": "dft", "known_error": "We have no test on magnets, and in our tests on 54 other crystals with direct gaps over 1.2 eV, it missed the refractive index measured below the gap by 3% on average."}, "notes": ["Those differ slightly, which adds to the error of any difference between the runs, and can by itself fail a check.", "In a magnet one shift for all transitions is crude, and those within an ion's own shell, which colour many such crystals, are missing. If p, d or f levels of Tl and Hg form a band edge, spin–orbit coupling mixes them, which can brighten a weak or forbidden transition, though not one that parity forbids, and can shrink the spread between polarisations.", "The onsets share the error of HSE06's gap. In our tests on 44 magnetic insulators of 3d metals, HSE06 missed the measured gap, mostly an edge of absorption, by 0.7 eV on average, and was usually too wide.", "The remaining notes are on the crystal's structure and ground state.", "In our tests on five chlorides and bromides, the gap in r²SCAN with a U was up to 1.5 eV too narrow.", "r²SCAN+U+rVV10 can choose the wrong magnetic order, or give one to a crystal that really has none."], "caution": "The crystal's structure or ground state is in some doubt; see the notes after the results.", "structure": {"cell": {"a": 11.332, "b": 6.835, "c": 9.011, "beta": 106.37}, "sites": [["Tl", "4i", 0.4022, 0, 0.1668], ["Hg", "4i", 0.1407, 0, 0.3923], ["Ni", "2a", 0, 0, 0], ["Cl", "4i", 0.0733, 0, 0.7264], ["Cl", "4i", 0.35, 0, 0.5189], ["Cl", "8j", 0.1421, 0.2391, 0.1223]], "relaxed_in": "r²SCAN+U+rVV10 (U = 2.4 eV on Ni)", "starting_structure": "a calculated one, made by putting other elements into a structure from the Materials Project or the Crystallography Open Database and relaxing it with the learned potential PET-OMat"}, "values": {"refractive_index_at_long_wavelengths": 2.02, "electronic_permittivity": 4.08, "refractive_index_at_589_nm": 2.08, "refractive_index_at_589_nm_by_polarisation": {"along b": 2.0, "at 22° from c": 2.03, "at 38° from a": 2.22}, "birefringence_at_long_wavelengths": 0.196, "birefringence_at_589_nm": 0.221, "abbe_number": 22, "onset_of_direct_absorption_at_1_per_μm_eV": 3.73, "onset_above_band_gap_eV": 0.37, "onset_of_direct_absorption_at_10_per_μm_eV": 4.08, "direct_absorption_at_589_nm_per_μm": 0, "efficiency_of_an_ideal_solar_cell_0.5_μm_thick_by_direct_absorption_percent": 0.9}, "ground_state": {"method": "r²SCAN+U+rVV10", "program": "dft", "energy_above_hull_meV_per_atom": 39, "magnetic_order": "antiferromagnetic"}, "notes_on_the_results": {"notes": ["Every transition is moved up by 0.83 eV, which makes the least direct gap 3.38 eV, as in HSE06. That is also its band gap, to within 0.02 eV.", "The transition across r²SCAN+U+rVV10's least direct gap is forbidden or nearly so: its Kane energy 2|p|²/m is under 0.01 eV. The first transition at that point whose mean Kane energy is 1 eV or more lies 2.80 eV higher.", "Direct absorption that is under 1 per μm, but can still matter in a thick piece, begins at the least direct gap of 3.38 eV.", "Some polarisation reaches 1 per μm at 3.44 eV, and at 3.89 eV all of them do, a spread of 0.45 eV. The first polarisation lies at 50° from b and the last at 31° from a, 23° apart. In between, the strongest absorption falls back to 0.44 per μm, at 3.58 eV.", "Up to 10 eV, the mean ε₂, smoothed by 0.1 eV, has peaks of 1.7 at 4.4 eV and 7.8 at 7.2 eV.", "The mean indices, the absorption, its onsets and the efficiency are from n and k averaged over the three principal polarisations, whose permittivities are the eigenvalues of the complex tensor. The electronic permittivity is the mean of those eigenvalues in the static limit, and so needn't be the mean index squared.", "The spectrum is of one magnetic domain, whose order has less symmetry than the given structure, and so adds to the differences between the polarisations' onsets, and turns the directions in which absorption begins. Domains, or warmth, would average that part out.", "The remaining notes are on the crystal's structure and ground state.", "The crystal's strongest bonds, judged by their lengths, formed layers before its relaxation, and now form a three-dimensional network."]}, "run_times": {"this_property": ["HSE06 single point with band energies (26 atoms, 18 k-points, bands at 9 k-points, spin-polarised): 3.3 min on 32 vCPUs (Intel Xeon).", "PBEsol+U single point (26 atoms, 6 k-points, spin-polarised): 22 s on 4 vCPUs (Intel Xeon).", "PBEsol+U single point (26 atoms, 6 k-points, spin-polarised): 6 s on 16 vCPUs (Intel Xeon).", "HSE06 single point with band energies, 2 runs (26 atoms, 18 k-points, bands at 9 k-points, spin-polarised): 14 to 30 min each on 32 vCPUs (Intel Xeon).", "PBEsol+U search for the lowest filling of the orbitals (26 atoms, 6 k-points, spin-polarised, light settings): 1.8 min on 4 vCPUs (Intel Xeon).", "r²SCAN+U+rVV10 single point with independent-particle optics, 2 runs (26 atoms, 72 k-points, spin-polarised): 13 min (1 k-point for the optics, 63 empty bands) and 88 min (131 empty bands, k·p interpolation between the k-points) on 16 vCPUs (Intel Xeon).", "Together these used 52 vCPU-hours."]}}